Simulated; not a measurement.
{"property": "adsorption energy", "adsorbate": "TiF4", "adsorbate_name": "titanium tetrafluoride", "adsorbate_formula": "F4Ti", "surface": "bare anatase TiO₂(101)", "series": ["Adsorption of compounds of Ti on bare anatase TiO₂(101), changing the ligands", "Adsorption of the compounds MF4 on bare anatase TiO₂(101), changing the central atom M", "Adsorption of TiF4 on bare oxides, changing the oxide"], "definition": "The energy of the slab with one adsorbate, less those of the relaxed clean slab and the free adsorbate, so that a negative one means binding. It has no zero-point, thermal or spin–orbit term.", "method": "Plane-wave PAW DFT, with a dipole correction and Gaussian smearing of 0.01 eV, extrapolated to none. r²SCAN+rVV10 relaxed the slabs at a cutoff of 570 eV with the Γ point. rev-vdW-DF2, RPBE-D3, HSE06-D3 and ωB97M-V are self-consistent single points on those structures, at 510 eV (570 for ωB97M-V). D3 is the dftd3 library's, with zero damping for RPBE and Becke–Johnson damping for HSE06. The free adsorbate is in a box, at Γ. The DFT code's cutoffs are the middle of a smooth edge, and its single points have its search for lower electronic states. The slab's runs have no spin, and that with the adsorbate was tested for a magnetic state.", "slab": "The slab was cut from the bulk crystal, with 4 corrugated layers, of which the lowest is held. Its back is bare and relaxed. Its cell has 96 O and 48 Ti, and one adsorbate on one side, which is 0.86 per nm².", "search": "The learned potential PET-MAD with D3 and another learned potential proposed poses from 208 starts and 48 further moves. DFT took a few steps in 10 trials, and went on to relax 4. The search was for the whole molecule, and didn't look for its reactions, whose products may lie much lower. Starts were put in contact, so a barrier may lie between the gas and a structure here.", "known_errors": "Against 25 measured energies of small molecules on bare MgO, TiO₂ and ZnO, r²SCAN+rVV10 passed our check. It missed them by 0.12 eV on average (20% of their mean), always binding too strongly, and changes between like cases by 0.08 eV (23%). The other methods' errors in the energies were 9% in rev-vdW-DF2, 17% in RPBE-D3, 24% in HSE06-D3 and 19% in ωB97M-V. None of those adsorbates had F or Ti, so this case counts as unchecked. In 76 adsorptions of molecules on silicon and, less often, its oxide and nitride, mostly weak ones, the mean differences from our values corrected to CCSD(T) were 8% (0.05 eV) for r²SCAN+rVV10, 10% for rev-vdW-DF2, 12% for ωB97M-V, 15% for RPBE-D3 and 17% for HSE06-D3. In 70 random cases, two searches that were at least as thorough as this one differed by over 0.05 eV in five (by up to 1.2 eV, or about 50%), and in a sixth only one of them found a minimum with the molecule whole. So a lower structure is missed in a few per cent or more. In 25 cases, 1.3 to 2 times the area moved the energy by 0.02 eV on average (1%), and 0.19 at most. In 27 cases on nine crystalline faces, a slab half as thick again moved it by 0.01 eV on average (1%) and 0.08 at most, but on rutile TiO₂(110) the thickness moved it by up to 0.3 eV (12%).", "adsorption_energy_eV": {"r²SCAN+rVV10": -1.59, "rev-vdW-DF2": -1.14, "RPBE-D3": -0.79, "HSE06-D3": -1.41, "ωB97M-V": -1.47}, "agreement": "The 5 functionals agree on the sign. They span 0.80 eV, or 50% of r²SCAN+rVV10's value.", "log10_of_the_desorption_rate_per_s": {"about": "Only an estimate, which takes the binding energy for the barrier. Its prefactor of 1e16 per second is assumed, and could be off by two or three powers of ten. Each 0.1 eV of error in the energy is about another, and r²SCAN+rVV10 mostly binds too strongly, so the true rate is probably higher, and may lie outside the range. A reaction may come first.", "150 °C": {"r²SCAN+rVV10": -3, "range_over_the_functionals": [-3, 7]}, "300 °C": {"r²SCAN+rVV10": 2, "range_over_the_functionals": [2, 9]}}, "in_r²SCAN+rVV10": {"geometry": {"about": "A bond here is a distance within 0.4 Å of the sum of two covalent radii, or 0.3 Å with H.", "binding": "Its Ti is bonded to 2 O of the surface; 2 of its F are each bonded to 1 Ti of the surface.", "bonds_to_the_surface": {"adsorbate Ti (which had bonds to 4 F) to surface O (which had bonds to 3 Ti)": {"ang": [2.18], "bond_index_ICOBI": [0.31]}, "adsorbate F (which had bonds to 1 Ti) to surface Ti (which had bonds to 5 O)": {"ang": [2.13, 2.13], "bond_index_ICOBI": [0.24, 0.24]}, "adsorbate Ti (which had bonds to 4 F) to surface O (which had bonds to 2 Ti)": {"ang": [2.23], "bond_index_ICOBI": [0.3]}}, "height_of_its_lowest_F_over_the_outermost_O_ang": 1.03, "its_most_changed_bonds_free_and_adsorbed_ang": {"Ti–F": [[1.748, 1.889], [1.748, 1.889], [1.748, 1.751], [1.748, 1.748]]}, "largest_move_in_the_slab_but_for_H_ang": {"O": 0.26}, "shortest_distance_to_its_periodic_images_ang": 7.58}, "parts_of_the_energy_eV": {"straining_the_slab": 0.87, "straining_the_adsorbate": 1.44, "joining_the_two_in_those_shapes": -3.9}, "rVV10's_term_within_the_whole_eV": -0.34, "bader_charges_e": {"net_on_the_adsorbate's_atoms": -0.1, "at_its_closest_bonds_before_and_after": {"surface O (which had bonds to 3 Ti)": [-1.23, -1.27], "adsorbate F (which had bonds to 1 Ti)": [-0.61, -0.7], "surface Ti (which had bonds to 5 O)": [2.29, 2.34], "adsorbate Ti (which had bonds to 4 F)": [2.42, 2.46]}}, "dipole_of_the_free_adsorbate_debye": 0.0, "shift_of_the_vacuum_level_on_adsorption_eV": 0.65, "vibrations": {"about": "Harmonic and unscaled. The slab is fixed but for atoms bonded to the adsorbate (unless 6.5 or more times as heavy as their partner), so some modes are partly the slab's. The zero-point change is with all of it fixed. The adsorbed list has only modes with over 12% of their kinetic energy on the adsorbate, so it may lack the Ti–O stretching against the surface, in which mostly the slab's lighter atom moves. Modes against the surface are rough, and those under 100 cm⁻¹ aren't listed.", "free_per_cm": [801, 798, 798, 707, 214, 213, 213, 188, 188], "adsorbed_per_cm": [756, 741, 586, 577, 516, 455, 388, 375, 358, 332, 302, 298, 271, 241, 232, 224, 182, 157, 104, 103], "change_of_zero_point_energy_on_adsorption_eV": 0.04}, "other_relaxed_structures": [{"binding": "Its Ti is bonded to 1 O of the surface; 2 of its F are each bonded to 1 Ti of the surface.", "closest_bonds": ["adsorbate Ti (which had bonds to 4 F) to surface O (which had bonds to 2 Ti), 1.81 Å", "adsorbate F (which had bonds to 1 Ti) to surface Ti (which had bonds to 5 O), 2.02 Å"], "energy_from_the_same_zero_eV": -1.57}, {"binding": "Its Ti is bonded to 1 O of the surface; 1 of its F is bonded to 1 Ti of the surface.", "closest_bonds": ["adsorbate Ti (which had bonds to 4 F) to surface O (which had bonds to 2 Ti), 1.90 Å", "adsorbate F (which had bonds to 1 Ti) to surface Ti (which had bonds to 5 O), 1.97 Å"], "energy_from_the_same_zero_eV": -1.53}], "structure": {"about": "In Å, from the slab's nearest atom, with z along the outward normal.", "cell_ang": [[11.325, 0.0, 0.0], [0.0, 10.247, 0.0], [0.0, 0.0, 30.0]], "adsorbate": ["Ti 1.95 -1.58 2.12", "F 0.13 -1.22 1.74", "F 1.95 -0.19 3.18", "F 3.76 -1.22 1.74", "F 1.95 -2.86 3.31"], "nearest_atoms_of_the_slab": ["Ti 0.00 0.00 0.00", "Ti 3.90 0.00 0.00", "O 1.95 -0.57 0.19", "O 1.95 -3.29 0.69", "O 3.83 -1.87 -0.89", "O 0.06 -1.87 -0.89", "O 5.74 -0.48 0.03", "O -1.85 -0.48 0.03", "O 0.06 1.65 0.77", "O 3.84 1.65 0.77", "Ti 1.95 -2.25 -0.93", "O 5.69 -3.45 0.65", "O -1.80 -3.45 0.65", "Ti 5.71 -2.31 -0.78", "Ti -1.82 -2.31 -0.78"]}}, "orbital_levels_from_the_vacuum_eV": {"about": "A thin slab's edges differ from a thick crystal's, and may be those of either face. An empty level within 1.2 eV of the vacuum is left out.", "r²SCAN+rVV10": {"clean_slab_over_the_whole_zone": {"highest_filled": -7.73, "lowest_empty": -4.96}, "free_adsorbate": {"highest_filled": -10.9, "lowest_empty": -3.96}, "clean_slab_on_the_mesh": {"highest_filled": -7.85, "lowest_empty": -4.96}, "with_the_adsorbate_on_the_mesh": {"highest_filled": -8.48, "lowest_empty": -5.6, "shares_of_those_on_the_adsorbate": [0.0, 0.0]}}, "HSE06": {"clean_slab_over_the_whole_zone": {"highest_filled": -8.46, "lowest_empty": -4.55}, "free_adsorbate": {"highest_filled": -12.09, "lowest_empty": -3.48}, "clean_slab_on_the_mesh": {"highest_filled": -8.58, "lowest_empty": -4.55}, "with_the_adsorbate_on_the_mesh": {"highest_filled": -9.25, "lowest_empty": -5.23, "shares_of_those_on_the_adsorbate": [0.0, 0.0]}}}, "runs_below": "They are those on the slab with its adsorbate, and any that ran out of memory. The references' had like inputs, and are left out with their warnings. The first steps were stopped after six on purpose, which the DFT code can call a failure.", "run_times": ["relaxations with a learned potential, and not DFT (149 atoms): 24 s on one shared H100.", "search for poses with the learned potential PET-MAD-S 1.6.0 and D3 (149 atoms): 1,735 s on 16 vCPUs (AMD EPYC).", "r²SCAN+rVV10 first steps from several poses in the DFT code, 3 runs (149 atoms): 149 to 919 s each on 8 vCPUs (AMD EPYC, Intel Xeon).", "r²SCAN+rVV10 relaxation, 2 runs (149 atoms): 90 to 185 s each on 8 vCPUs (AMD EPYC, Intel Xeon).", "r²SCAN+rVV10 forces at displaced structures, for vibrations, in the DFT code (149 atoms): 1,708 s on 8 vCPUs (AMD EPYC).", "r²SCAN+rVV10 single point, 3 runs (149 atoms): 197 to 615 s each on 8 vCPUs (AMD EPYC, Intel Xeon).", "rev-vdW-DF2 and RPBE single points (149 atoms): 79 s on 8 vCPUs (Intel Xeon).", "HSE06 single point (149 atoms): 653 s on 8 vCPUs (AMD EPYC).", "ωB97M-V single point (149 atoms): 2,339 s on 8 vCPUs (AMD EPYC)."]}